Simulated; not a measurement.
{"property": "energy of a planar fault", "host": "AlSb", "host_structure": "zinc-blende", "fault": "intrinsic stacking fault on (1 1 1)", "condition": "10×10²⁰ free holes per cm³", "series": ["The intrinsic stacking fault on (1 1 1) in zinc-blende AlSb, by free carriers"], "definition": "The energy is the excess over the perfect crystal, for each unit of the fault's area. The carriers have a uniform background of opposite charge in place of dopants, in the neutral crystal's lattice. The smearing weakens their binding, and a deep level can draw only on the carriers of this short cell.", "method": "r²SCAN, with plane waves and PAW, in a periodic cell of 28 atoms with no vacuum, and one fault in its 50 Å. The stacking defines the structure, so none was searched for. The atoms and the cell relaxed along the normal, keeping the threefold symmetry. The plane waves faded out smoothly about a cutoff of 300 eV, with Gaussian smearing of 0.1 eV, and energies are taken to zero width. It was relaxed on 12×12×1 k-points, and its energy is on 23×23×2. The DFT code's search for lower electronic states ran on each final structure, and included magnetic ones. HSE06, PBEsol and LDA repeated it as single points on r²SCAN's structures, at 300, 300 and 300 eV. The structures were scaled by 0.997 for PBEsol and 0.989 for LDA, which brings the pure host to that functional's own volume. HSE06 took the coarser mesh, and its energies add r²SCAN's change from that to the finer one. There is no spin–orbit coupling, and no vibration or temperature. Neighbours are listed out to 3.26 Å, or to 1.22 times the nearest one's distance if that is more.", "known_errors": "Against measured intrinsic, I2 and single Shockley faults in 20 semiconductors, the median error was 10% (6 mJ/m²) in r²SCAN, 11% in HSE06, 18% in PBEsol and 29% in LDA. r²SCAN missed by a factor of 1.7 to 4.6 in ZnO, where it was low, and in GaN, InN, BeO, ZnS and ZnSe, where it was high. Other stackings' energies weren't checked. Cells half as long again moved 14 faults' energies by 1.2 mJ/m² (0.5%) on average, and at most by 9 (2.5%). The effect of strain or of carriers hasn't been checked against measurements.", "fault_energy_mJ_per_m2": {"r2SCAN": 25.6, "HSE06": 23.0, "PBEsol": 18.6, "LDA": 19.9}, "agreement": "The methods agree on the sign. They span 7, or 32% of their mean size.", "at_the_fault_r2SCAN": {"energy_for_each_cell_of_the_plane_meV": 26.4, "area_of_that_cell_ang2": 16.53, "on_the_coarser_mesh_mJ_per_m2": 27.0, "expansion_along_the_normal_ang": 0.038, "layers_by_cubic_or_hexagonal_stacking": "cccccchhcccccc", "nearest_inequivalent_atoms": [{"element": "Sb", "height_ang": -4.04, "stacking": "cubic", "neighbours_ang": "4 Al at 2.677", "bader_charge_e": -1.77}, {"element": "Al", "height_ang": -3.14, "stacking": "hexagonal", "neighbours_ang": "3 Sb at 2.678, 1 Sb at 2.685", "bader_charge_e": 1.83}, {"element": "Sb", "height_ang": -0.45, "stacking": "hexagonal", "neighbours_ang": "3 Al at 2.679, 1 Al at 2.685", "bader_charge_e": -1.77}, {"element": "Al", "height_ang": 0.45, "stacking": "hexagonal", "neighbours_ang": "4 Sb at 2.680", "bader_charge_e": 1.83}, {"element": "Sb", "height_ang": 3.14, "stacking": "hexagonal", "neighbours_ang": "3 Al at 2.677, 1 Al at 2.683", "bader_charge_e": -1.77}, {"element": "Al", "height_ang": 4.03, "stacking": "cubic", "neighbours_ang": "4 Sb at 2.676", "bader_charge_e": 1.83}]}, "perfect_crystal_r2SCAN": {"space_group": "F-43m (216)", "unstrained_cell_to_which_the_indices_refer": {"a_ang": 6.178, "b_ang": 6.178, "c_ang": 6.178, "alpha": 90.0, "beta": 90.0, "gamma": 90.0}, "bulk_modulus_at_fixed_shape_and_sites_GPa": 56, "unstrained_gap_eV": 1.5, "atoms": [{"element": "Sb", "neighbours_ang": "4 Al at 2.675", "bader_charge_e": -1.77}, {"element": "Al", "neighbours_ang": "4 Sb at 2.675", "bader_charge_e": 1.83}]}, "structure_r2SCAN": {"space_group": "P3m1 (156)", "cell_ang": [[4.368, 0.0, 0.0], [2.184, 3.783, 0.0], [0.0, 0.0, 49.973]], "atoms_ang": ["Al 0.000 0.000 -0.020", "Sb 0.000 0.000 2.656", "Al 4.368 2.522 3.547", "Sb 4.368 2.522 6.222", "Al 2.184 1.261 7.113", "Sb 2.184 1.261 9.789", "Al 0.000 0.000 10.680", "Sb 0.000 0.000 13.355", "Al 4.368 2.522 14.246", "Sb 4.368 2.522 16.922", "Al 2.184 1.261 17.812", "Sb 2.184 1.261 20.487", "Al 0.000 0.000 21.387", "Sb 0.000 0.000 24.071", "Al 2.184 1.261 24.976", "Sb 2.184 1.261 27.659", "Al 0.000 0.000 28.556", "Sb 0.000 0.000 31.229", "Al 4.368 2.522 32.121", "Sb 4.368 2.522 34.797", "Al 2.184 1.261 35.688", "Sb 2.184 1.261 38.364", "Al 0.000 0.000 39.255", "Sb 0.000 0.000 41.930", "Al 4.368 2.522 42.821", "Sb 4.368 2.522 45.497", "Al 2.184 1.261 46.387", "Sb 2.184 1.261 49.063"]}, "notes_on_the_results": {"doubts": ["In HSE06 the DFT code warned of excitonic_instability. That is a numerical caution on a cell with little or no gap, and not a finding."]}, "run_times": ["r²SCAN relaxation of the perfect crystal, in the DFT code (2 atoms): 8 s on 8 vCPUs (AMD EPYC).", "r²SCAN relaxation of a fault, with single points of it and of the perfect crystal, in the DFT code (28 atoms): 151 s on 16 vCPUs (AMD EPYC 9R45).", "HSE06 single points on r²SCAN's structures, in the DFT code (28 atoms): 434 s on 16 vCPUs (Intel Xeon 6975P-C).", "PBEsol search for the perfect crystal's volume, in the DFT code (2 atoms): 4 s on 8 vCPUs (AMD EPYC).", "PBEsol single points on r²SCAN's structures, in the DFT code (28 atoms): 276 s on 16 vCPUs (AMD EPYC).", "LDA search for the perfect crystal's volume, in the DFT code (2 atoms): 4 s on 8 vCPUs (AMD EPYC).", "LDA single points on r²SCAN's structures, in the DFT code (28 atoms): 192 s on 16 vCPUs (Intel Xeon)."]}